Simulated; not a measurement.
{"formula": "SrZnO2", "space_group": "R-3m", "property": "band gap under pressure", "method": {"name": "r²SCAN, from cells of slightly less and more volume with the shape and atoms relaxed, at 0 K", "program": "dft", "known_error": "In our tests of r²SCAN on nine mostly stiff crystals without moments, the gap's dE/d ln V was on average 1.0 eV from the measured one and its dE/dP 7 meV per GPa, though a soft crystal's error per GPa can be many times that."}, "notes": ["The remaining notes are on the crystal's structure and ground state.", "The gap in r²SCAN is typically 20 to 30% too narrow, by our tests."], "values": {"gap_slope_with_pressure_meV_per_GPa": 29.6, "gap_slope_with_log_volume_eV": -1.77, "least_direct_gap_slope_with_log_volume_eV": -2.05, "hydrostatic_bulk_modulus_GPa": 59.7}, "structure": {"cell": {"a": 3.812, "c": 17.878}, "sites": [["Sr", "3a", 0, 0, 0], ["Zn", "3b", 0, 0, 0.5], ["O", "6c", 0, 0, 0.4026]], "relaxed_in": "r²SCAN", "starting_structure": "a calculated one from the Open Quantum Materials Database"}, "ground_state": {"method": "r²SCAN", "program": "dft", "energy_above_hull_meV_per_atom": 138, "band_gap_eV": 2.82, "magnetic_order": "none"}, "notes_on_the_results": {"notes": ["With 2% less and more volume (steps of 0.02 in ln V), and the shape and atoms relaxed, the pressure changes by +1.25 and −1.14 GPa, which is a bulk modulus of 59.7 GPa. Each 1% of volume changes a by 0.47% and c by 0.06%.", "The r²SCAN gap changes by +36 meV when squeezed and by −35 meV when stretched, so dE/d ln V is −1.77 eV and dE/dP is 29.6 meV per GPa.", "The least direct gap changes by +41 meV when squeezed and by −41 meV when stretched, so its dE/d ln V is −2.05 eV and its dE/dP is 34.4 meV per GPa.", "The remaining notes are on the crystal's structure and ground state.", "The crystal lies 138 meV per atom above another structure of this formula, a measured one (COD 1540012) in space group Pnma."]}, "run_times": {"this_property": ["r²SCAN relaxation in a fixed cell, 5 runs (4 atoms, 500 k-points): from 7 s (1 step) to 11 s (3 steps) on 4 vCPUs (AMD EPYC), summing to 45 s.", "r²SCAN single point with band energies, 3 runs (4 atoms, 108 k-points, bands at 37 k-points): 4 to 5 s each on 4 vCPUs (AMD EPYC), summing to 13 s.", "Together these used 3.9 vCPU-minutes."]}}